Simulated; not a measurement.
{"formula": "MnPd", "space_group": "P4/mmm", "property": "dilute substitutional solute", "of": {"solute": "Ge"}, "method": {"name": "r²SCAN supercell, relaxed in a fixed cell and corrected for its strain", "program": "dft", "known_error": "In pure non-magnetic metals, plain r²SCAN missed 22 measured heats of solution by 0.13 eV on average and up to 0.5, 32 changes of volume by 0.6 Å³ and up to 3.8, with transition metals' the worst, and 18 bindings with a vacancy by 0.07 eV and up to 0.2, and all three heats at saturation were 0.3 to 0.7 eV too high; no compound was checked; no magnet was checked in this functional."}, "notes": ["One atom of Ge took the place of one of Mn or Pd in an antiferromagnetic supercell of 64 atoms that repeats every 10.8 Å, and the atoms were relaxed in the fixed cell. Each of two unlike sites was calculated.", "The remaining notes are on the crystal's structure and ground state.", "r²SCAN can give a metal moments that are too large, or that the real one lacks, and can choose the wrong order.", "r²SCAN's large moments on Mn made several metals' volumes over 5% too large in our tests."], "caution": "The crystal's structure or ground state is in some doubt; see the notes after the results.", "structure": {"cell": {"a": 2.847, "c": 3.626}, "sites": [["Mn", "1a", 0, 0, 0], ["Pd", "1d", 0.5, 0.5, 0.5]], "relaxed_in": "r²SCAN", "starting_structure": "a calculated one from the Materials Project"}, "values": {"replaces": "Mn", "heat_of_solution_from_its_element_eV": 0.17, "chemical_potential_of_the_replaced_atom_for_that_heat_from_its_element_eV": -0.74, "heat_of_solution_at_saturation_eV": 0.68, "change_of_volume_Å3_per_solute_atom": 1.4}, "ground_state": {"method": "r²SCAN", "program": "dft", "energy_above_hull_meV_per_atom": 0, "magnetic_order": "antiferromagnetic"}, "notes_on_the_results": {"notes": ["Its heat of solution on Mn is 0.17 eV, counted from Ge (space group Fd-3m). That is for the growth of the host that favours the solute most, with a chemical potential, counted from the element at 0 K, of −0.74 eV for Mn, in equilibrium with solid Mn₇Pd₉ from the Materials Project. The heat would be 1.10 eV on Pd, in the growth that favours each. So those differences needn't be site preferences. The Ge prefers the site of Mn to that of Pd by 1.67 eV where the host is grown poorest in Mn, and the site of Mn to that of Pd by 0.19 eV where it is poorest in Pd. At saturation the heat on Mn is 0.68 eV, with chemical potentials, counted from the elements at 0 K, of −0.12 eV for Ge and −0.35 eV for Mn, in equilibrium with solid MnPd₃Ge₂ from the Materials Project. The higher the heat at saturation, the less dissolves.", "With the Ge on Mn, relaxing moves the nearest atoms: 8 Pd by 0.02 Å inwards; 4 Mn by 0.05 Å outwards. The Ge stays on the site, and as nearest neighbours has 8 Pd at 2.69 Å and 4 Mn at 2.89 Å. By the cell's stress and the host's bulk modulus, each atom of Ge would swell the crystal by 1.4 Å³, or 9% of a mean atom's volume. The Ge itself has next to no moment. The cell has a net moment of 5.34 μB.", "On Pd the Ge would change the volume by +4.2 Å³, and has 8 Mn at 2.72 Å and 4 Pd at 2.85 Å.", "No site between the atoms was calculated. Each cell was relaxed again after the Ge had been pushed 0.3 Å off its place, so that no symmetry could hold it. That gained no more than 0.02 eV. A lower form may still have been missed. Zero-point motion and the entropy of vibrations are left out.", "The remaining notes are on the crystal's structure and ground state.", "The crystal's relaxation began in space group Pm-3m with 2 atoms in the primitive cell, and didn't keep that symmetry.", "Against the structure on which the magnetic orders were first compared, the lowest one's relaxation strains the crystal by up to 15.3%."]}, "run_times": {"this_property": ["Choice of a supercell: 4 s on 16 vCPUs (AMD EPYC).", "r²SCAN single point (4 atoms, 2,304 k-points, spin-polarised): 18 s on 4 vCPUs (AMD EPYC).", "r²SCAN single point, 2 runs (4 atoms, 2,304 k-points, spin-polarised): 16 to 17 s each on 4 vCPUs (AMD EPYC).", "r²SCAN single point, 2 runs (64 atoms, 144 k-points, spin-polarised): 2.1 to 3.4 min each on 16 vCPUs (AMD EPYC).", "r²SCAN relaxation in a fixed cell, 6 runs (64 atoms, 16 k-points, spin-polarised): from 27 s to 2.6 min (both of those: 4 steps) on 16 vCPUs (AMD EPYC), summing to 7.8 min.", "Together these used 3.6 vCPU-hours.", "Its runs, timed or not, include those on the perfect crystal, but not any shared ones behind its elements' energies and its competing phases."]}}